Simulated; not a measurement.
{"formula": "Pd14CuAu", "space_group": "Amm2", "property": "relaxed structure and formation energy", "method": {"name": "r²SCAN", "program": "dft", "known_error": "On alloys and other crystals with few anions or none in our tests, it missed measured formation enthalpies by 0.05 eV per atom and volumes by 1.5% on average. Its competing phases and elements may have used any of our builds. Put on one zero, their energies agreed within 0.13 meV per atom in nine of ten, but about one magnetic run in fifty ended in another state."}, "notes": ["A learned potential took the relaxation's first steps, and DFT finished it. No distortion of lower symmetry was looked for, except any that an order of spins or orbitals brings, so the crystal may be unstable against one.", "The values with spin–orbit coupling rest on a further run, with no atom moved and the spins started along c. All the others leave it out.", "The hull is built from a list of measured and predicted phases of these elements, in the same method. Most of those were relaxed by a learned potential and then loosely by DFT, which in a few left the potential's cell as it was.", "In our tests the cohesive energies of 22 transition metals missed by 0.4 eV per atom on average, and a compound carries its elements' errors in proportion.", "The states at the Fermi level are averaged over about 0.1 eV.", "A label such as Pd1 counts that element's sites, in the structure's order.", "The formation energy is relative to fcc Pd (ferromagnetic in r²SCAN, unlike the real metal; the moments lower that metal by about 10 meV per Pd atom), fcc Cu and fcc Au.", "Our list of phases has no other structure of this formula, so none was compared."], "caution": "Some of these results are doubtful; see the notes after them.", "values": {"formation_energy_eV_per_atom": -0.009, "energy_above_hull_meV_per_atom": 20, "cohesive_energy_eV_per_atom": 4.05, "band_gap_eV": 0.0, "states_at_fermi_level_per_eV_per_atom": 1.1, "unenhanced_sommerfeld_coefficient_mJ_per_K2_per_mol_of_atoms": 2.6, "density_g_per_cm3": 12.15, "volume_Å3_per_atom": 14.95, "magnetic_order": "ferromagnetic", "kind_of_order_is_decided_in_this_method": true, "net_moment_μB_per_formula_unit": 4.94, "formation_energy_with_spin_orbit_eV_per_atom": -0.011, "band_gap_with_spin_orbit_eV": 0.0, "states_at_fermi_level_with_spin_orbit_per_eV_per_atom": 1.19, "dimensions_of_bonding": 3, "is_polar": true, "nearest_neighbours_Å": {"Pd–Pd": 2.72, "Pd–Cu": 2.73, "Cu–Au": 2.75}, "neighbours": {"Pd1, Pd2 and Pd5": "12 Pd at 2.74 to 2.80 Å [anticuboctahedron]", "Pd3": "11 Pd at 2.75 to 2.79 Å and 1 Au at 2.78 Å [cuboctahedron]", "Pd4": "1 Cu at 2.73 Å and 11 Pd at 2.74 to 2.80 Å [cuboctahedron]", "Pd6": "8 Pd (1 at 2.74, 5 at 2.76 and 2 at 2.79 Å), 2 Au at 2.75 and 2.76 Å and 2 Cu at 2.75 and 2.76 Å [anticuboctahedron]", "Pd7": "10 Pd at 2.72 to 2.80 Å, 1 Cu at 2.76 Å and 1 Au at 2.78 Å [cuboctahedron]", "Cu": "10 Pd (2 at 2.73, 2 at 2.75 and 6 at 2.76 Å) and 2 Au at 2.75 Å [anticuboctahedron]", "Au": "2 Cu at 2.75 Å and 10 Pd (2 at 2.75, 2 at 2.76 and 6 at 2.78 Å) [anticuboctahedron]"}, "lowest_mixture_of_other_formulas": [{"formula": "Pd", "share_of_atoms": 0.625}, {"formula": "Pd3Au", "space_group": "Pm-3m", "share_of_atoms": 0.25, "formation_energy_eV_per_atom": -0.055, "structure_is_from": "the Materials Project"}, {"formula": "PdCu", "space_group": "Pm-3m", "share_of_atoms": 0.125, "formation_energy_eV_per_atom": -0.124, "structure_is_from": "the Materials Project"}], "energy_above_that_mixture_meV_per_atom": 20}, "structure": {"cell": {"a": 9.096, "b": 5.499, "c": 9.566}, "sites": [["Pd", "2a", 0, 0, 0], ["Pd", "2a", 0, 0, 0.4993], ["Pd", "4c", 0.248, 0, 0.6648], ["Pd", "4c", 0.2535, 0, 0.1667], ["Pd", "4d", 0, 0.2492, 0.2499], ["Pd", "4e", 0.5, 0.2493, 0.5799], ["Pd", "8f", 0.2515, 0.2474, 0.4152], ["Cu", "2b", 0.5, 0, 0.3303], ["Au", "2b", 0.5, 0, 0.8295]], "relaxed_in": "r²SCAN", "before_relaxation": {"source": "a calculated one from the Alexandria database", "space_group": "Amm2", "cell": {"a": 9.218, "b": 5.548, "c": 9.673}, "sites": [["Pd", "2a", 0, 0, 0], ["Pd", "2a", 0, 0, 0.4993], ["Pd", "4c", 0.248, 0, 0.6641], ["Pd", "4c", 0.2532, 0, 0.1661], ["Pd", "4d", 0, 0.2493, 0.25], ["Pd", "4e", 0.5, 0.2495, 0.5789], ["Pd", "8f", 0.2514, 0.2477, 0.4148], ["Cu", "2b", 0.5, 0, 0.3293], ["Au", "2b", 0.5, 0, 0.8284]]}}, "notes_on_the_results": {"notes": ["DFT often gives a metal weak moments that the real one lacks, so this one's may not be real."]}, "run_times": {"relaxation_and_ground_state": ["The learned potential PET-MAD, first guess at the structure, which DFT may not use (16 atoms): 16 s on 4 vCPUs (Intel Xeon).", "r²SCAN single point, 2 runs (16 atoms): 42 s (48 k-points, spin-polarised) and 59 s (180 k-points, light settings) on 4 vCPUs (Intel Xeon).", "r²SCAN single point, 30 runs (spin-polarised): from 13 s (16 atoms, 180 k-points, light settings) to 6.4 min (32 atoms, 480 k-points) on 16 vCPUs, summing to 21 min.", "r²SCAN relaxation, 2 runs (spin-polarised, 4 steps): 26 s (16 atoms, 180 k-points) and 7.3 min (32 atoms, 480 k-points) on 16 vCPUs.", "r²SCAN single point, 26 runs (spin-polarised, light settings): from 98 s to 9.9 min (both of those: 16 atoms, 180 k-points) on 16 vCPUs, summing to 1.7 h.", "r²SCAN single point with band energies (16 atoms, 960 k-points, bands at 188 k-points, spin-polarised): 1.9 min on 16 vCPUs (AMD EPYC).", "r²SCAN single point with density of states (16 atoms, 108 k-points, 864-point k-mesh for the density of states, spin-polarised): 41 s on 16 vCPUs (AMD EPYC).", "r²SCAN+SOC single point with density of states (16 atoms, 108 k-points, 864-point k-mesh for the density of states): 2.3 min on 16 vCPUs (AMD EPYC).", "Together these used 37 vCPU-hours."]}}